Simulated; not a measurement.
{"material": "Hf0.5Zr0.5O2 with Gd on 12.5% of the cation sites and compensating vacancies on 3.12% of the O sites, as a (111) film at +2% biaxial strain", "wanted": "its permittivity, stiffness and piezoelectric constants", "series": ["Hf0.5Zr0.5O2 with 2n Gd on cation sites and n anion vacancies, in a cell of 32 formula units, as a (111) film at +2% strain: the number n changes", "Hf0.5Zr0.5O2 with 4 X on cation sites and 2 anion vacancies, in a cell of 32 formula units, as a (111) film at +2% strain: the element X changes", "Hf0.5Zr0.5O2 with 4 Gd on cation sites and 2 anion vacancies, in a cell of 32 formula units, as a (111) film: the strain changes", "Fluorite oxides with 4 Gd on cation sites and 2 anion vacancies, in a cell of 32 formula units, as a (111) film at +2% strain: the host changes"], "method": "Plane-wave PAW DFT in our DFT code, at 0 K, in a neutral periodic cell of 32 formula units, Hf14Zr14Gd4O62, with a smooth cutoff centred at 570 eV (510 in HSE06). Structures were searched with the learned potential PET-MAD, and relaxed on the forces of r²SCAN+rVV10. The cations are in one fixed quasi-random arrangement. Vacancies and guest anions are on the lowest sites that a search of each stress-free phase found. The search for the tetragonal phase leans against forms in which Hf and Zr lose their eighth bond, so such a form can lie lower. The film is a bulk cell with no surfaces, whose plane is held at this strain from the same composition's stress-free polar phase (positive is tensile). It can stretch and shear out of that plane. The other phases are clamped to that plane, each in the lowest of the orientations that fit it best. One that wasn't found may last in an orientation that fits less well. The 4f shell of Gd is held in the core. Values in r²SCAN, PBEsol and LDA are each relaxed again in that functional, on its own lattice. Gaps are between the last filled and the first empty level on four k-points that include Γ, after a search for lower electronic states, and HSE06's are on the r²SCAN+rVV10 structures. Optical permittivities and Born charges are by perturbation theory, on k-points that our DFT code refines. The ions' harmonic response, the stiffness and the Berry phases are by finite differences on the k-point (¼, ¼, ¼).", "definitions": "Permittivities are relative and at fixed strain, stiffnesses are at fixed field, and piezoelectric constants are the proper ones. All are those of one domain, with no part from moving walls, hopping defects or a change of phase. Axes 1, 2 and 3 are x, y and z, which lie along or near each cell's a, b and c. In the polar phase a is the long axis, and c points along the polarisation as counted from the fluorite structure. The tetragonal phase has a cell like the fluorite's, and its fourfold axis is that of its largest shift, which is usually a. d33f is along the normal of the film, with the plane across it clamped. A mean is a third of the trace. Stiffnesses are the slopes of the stress in the strained state, and C13 is that of σ3. The effective polar frequency is that at which one vibration with all the Born charges' strength would give the ions' part of the permittivity. The shifts are means along axis 3, for a field or a strain along it, and linearity is tested only there. Coordinations are Hoppe's effective ones.", "known_errors": ["Mean errors of r²SCAN+rVV10 against measurements at room temperature, with marks that were set beforehand: monoclinic and polar fluorites' static permittivity, 17% on 4 values (mark 25%); bulk yttria-stabilised zirconia's static permittivity, 21% on 4 values (mark 20%) and 44% on 1 change with doping, which misses; doped tetragonal and cubic films' static permittivity, 41% on 6 values (mark 25%), which misses; yttria-stabilised zirconia's optical permittivity, 9% on 1 value (mark 10%).", "For HfO2 and its alloys alone, the sizes were off by these amounts: static permittivity −31 to +145% (8 values).", "For ZrO2 and its alloys alone, the sizes were off by these amounts: static permittivity −11 to +27% (6 values); optical permittivity +9% (1 value).", "Laboratories differ by up to about half on these permittivities. Stiffnesses, piezoelectric constants, strained films and uncompensated vacancies weren't checked against measurements.", "Against denser k-meshes, in one or two doped cells, the semilocal permittivities, stiffnesses and e33 moved by 0.2% at most, and the shears' e by under 2%, but the one k-point splits tetragonal HfO2's two equal principal values by up to 6%.", "In 16 polar cells VASP, along our DFT code's patterns of shifts, differed on average by 2.9% in the ions' part of ε33, 3.7% in e33 and 0.6% in C33.", "In 3 doped hafnias, the standard deviation between two or three quasi-random arrangements was 0 to 2% in the monoclinic phase's mean static permittivity, 1 to 5% in the polar one's, 18 to 39% in the tetragonal one's and 7 to 43% in e33.", "In 5 doped zirconias, the standard deviation between two or three quasi-random arrangements was 0 to 1% in the monoclinic phase's mean static permittivity, 1 to 10% in the polar one's, 2 to 7% in the tetragonal one's and 3 to 32% in e33."], "doubts": ["Some of these results are doubtful; see the notes after them."], "phases": {"polar orthorhombic (Pca2₁)": {"mean_static_permittivity": {"r²SCAN+rVV10": 32.7, "r²SCAN": 34.4, "PBEsol": 38.5}, "static_permittivity_normal_to_the_film": {"r²SCAN+rVV10": 30.4, "r²SCAN": 33.6, "PBEsol": 35.5}, "static_permittivity_11_22_33": {"r²SCAN+rVV10": [23.7, 29.4, 44.9], "r²SCAN": [23.5, 31.9, 47.7], "PBEsol": [25.6, 32.4, 57.4]}, "mean_optical_permittivity": {"r²SCAN+rVV10": 4.75, "r²SCAN": 4.72, "PBEsol": 5.17}, "e33_C_per_m2": {"r²SCAN+rVV10": -0.45, "r²SCAN": -0.58, "PBEsol": -0.17}, "e31_C_per_m2": {"r²SCAN+rVV10": -0.79, "r²SCAN": -1.76, "PBEsol": -0.21}, "e32_C_per_m2": {"r²SCAN+rVV10": -1.54, "r²SCAN": -2.13, "PBEsol": -1.68}, "e15_C_per_m2": {"r²SCAN+rVV10": 0.01, "r²SCAN": -0.19, "PBEsol": 0.0}, "e24_C_per_m2": {"r²SCAN+rVV10": 0.99, "r²SCAN": 1.18, "PBEsol": 1.06}, "d33f_pm_per_V": {"r²SCAN+rVV10": 5.01, "r²SCAN": 9.49, "PBEsol": 8.01}, "C11_C22_C33_GPa": {"r²SCAN+rVV10": [277, 364, 369], "r²SCAN": [220, 347, 356], "PBEsol": [264, 349, 355]}, "C23_C13_C12_GPa": {"r²SCAN+rVV10": [121, 87, 110], "r²SCAN": [111, 62, 83], "PBEsol": [118, 84, 105]}, "C44_C55_C66_GPa": {"r²SCAN+rVV10": [66, 50, 71], "r²SCAN": [59, 34, 61], "PBEsol": [61, 44, 57]}, "gap_eV": {"r²SCAN+rVV10": 4.11, "r²SCAN": 4.18, "PBEsol": 3.71, "HSE06": 5.24}, "lattice_constants_A": {"r²SCAN+rVV10": [5.291, 5.134, 5.162], "r²SCAN": [5.311, 5.147, 5.174], "PBEsol": [5.279, 5.126, 5.153]}, "no_value": {"LDA": "It relaxed to a structure nearer to the tetragonal phase. It ended 0.27 Å rms from the pure tetragonal phase, with 1 atom over 0.7 Å from its sites, and 17% of the way to the antipolar phase."}, "what_explains_them_in_r²SCAN+rVV10": {"angles_deg": [91.5, 91.8, 91.5], "volume_per_cation_site_A3": 35.01, "density_g_per_cm3": 7.999, "by_element": {"Gd": {"coordination": 6.7, "bond_A": 2.33, "bader_charge_e": 2.21, "mean_born_charge_e": 4.01, "shift_against_O_pm_per_MV_per_cm": 5.41, "shift_against_O_pm_per_percent_of_strain": -1.08}, "Hf": {"coordination": 6.4, "bond_A": 2.133, "bader_charge_e": 2.72, "mean_born_charge_e": 5.18, "shift_against_O_pm_per_MV_per_cm": 6.81, "shift_against_O_pm_per_percent_of_strain": -0.41}, "Zr": {"coordination": 6.4, "bond_A": 2.147, "bader_charge_e": 2.68, "mean_born_charge_e": 5.28, "shift_against_O_pm_per_MV_per_cm": 7.16, "shift_against_O_pm_per_percent_of_strain": -0.41}, "O": {"coordination": 3.3, "bond_A": 2.156, "bader_charge_e": -1.36, "mean_born_charge_e": -2.62}}, "mean_stress_in_the_plane_GPa": 5.2, "anions'_mean_polar_shift_A": 0.208, "vacancies'_and_guest_anions'_sites": [{"what": "anion vacancy", "bonded_sites": ["Gd", "Hf", "Zr"], "nearest_dopant_A": 2.1, "nearest_vacancy_A": 5.8}, {"what": "anion vacancy", "bonded_sites": ["Hf", "Hf", "Zr"], "nearest_dopant_A": 3.5, "nearest_vacancy_A": 5.8}], "effective_polar_frequency_per_cm": 236, "ions'_part_of_the_permittivity_33": {"linear": 40.2, "between fields of ±1 MV/cm": 129.5}, "with_the_ions_clamped": {"e33_C_per_m2": 0.47, "C33_GPa": 410}, "ions'_part_of_e33_C_per_m2": {"linear": -0.91, "between strains of ±0.5%": -0.93}}}, "tetragonal (P4₂/nmc)": {"orientation": "It has its fourfold axis at about 55° to the film's normal.", "mean_static_permittivity": {"r²SCAN+rVV10": 43.8, "r²SCAN": 40.5, "PBEsol": 43.2, "LDA": 35.9}, "static_permittivity_normal_to_the_film": {"r²SCAN+rVV10": 25.5, "r²SCAN": 27.3, "PBEsol": 28.9, "LDA": 27.3}, "static_permittivity's_principal_values": {"r²SCAN+rVV10": [24.3, 36.2, 71.0], "r²SCAN": [25.6, 29.3, 66.5], "PBEsol": [27.1, 30.8, 71.8], "LDA": [26.4, 35.4, 45.8]}, "mean_optical_permittivity": {"r²SCAN+rVV10": 4.78, "r²SCAN": 4.74, "PBEsol": 5.19, "LDA": 5.21}, "gap_eV": {"r²SCAN+rVV10": 4.45, "r²SCAN": 4.46, "PBEsol": 3.94, "LDA": 3.88, "HSE06": 5.61}, "lattice_constants_A": {"r²SCAN+rVV10": [5.171, 5.21, 5.155], "r²SCAN": [5.187, 5.226, 5.167], "PBEsol": [5.166, 5.192, 5.146], "LDA": [5.131, 5.142, 5.1]}, "share_of_Hf_and_Zr_with_eight_bonds_of_those_that_vacancies_allow": {"r²SCAN+rVV10": 0.33, "r²SCAN": 0.24, "PBEsol": 0.24, "LDA": 0.29}, "what_explains_them_in_r²SCAN+rVV10": {"angles_deg": [90.7, 93.2, 92.0], "volume_per_cation_site_A3": 34.64, "density_g_per_cm3": 8.085, "by_element": {"Gd": {"coordination": 7.4, "bond_A": 2.36, "bader_charge_e": 2.22, "mean_born_charge_e": 4.03, "shift_against_O_pm_per_MV_per_cm": 2.4}, "Hf": {"coordination": 6.4, "bond_A": 2.129, "bader_charge_e": 2.72, "mean_born_charge_e": 5.2, "shift_against_O_pm_per_MV_per_cm": 3.54}, "Zr": {"coordination": 6.6, "bond_A": 2.156, "bader_charge_e": 2.69, "mean_born_charge_e": 5.3, "shift_against_O_pm_per_MV_per_cm": 3.64}, "O": {"coordination": 3.3, "bond_A": 2.16, "bader_charge_e": -1.37, "mean_born_charge_e": -2.63}}, "mean_stress_in_the_plane_GPa": 4.2, "anions'_mean_tetragonal_shift_along_a_b_c_A": [0.1, 0.21, 0.04], "vacancies'_and_guest_anions'_sites": [{"what": "anion vacancy", "bonded_sites": ["Gd", "Hf", "Hf", "Zr"], "nearest_dopant_A": 2.1, "nearest_vacancy_A": 5.4}, {"what": "anion vacancy", "bonded_sites": ["Hf", "Hf", "Zr", "Zr"], "nearest_dopant_A": 4.1, "nearest_vacancy_A": 5.4}], "effective_polar_frequency_per_cm": 200, "ions'_part_of_the_permittivity_33": {"linear": 50.8, "between fields of ±1 MV/cm": 77.3}}}, "monoclinic (P2₁/c)": {"orientation": "It has its long axis (when stress-free) at about 55° to the film's normal, its twofold axis at about 55° to the film's normal and the normal within its obtuse angle.", "mean_static_permittivity": {"r²SCAN+rVV10": 19.4, "r²SCAN": 19.8, "PBEsol": 20.3, "LDA": 19.3}, "static_permittivity_normal_to_the_film": {"r²SCAN+rVV10": 19.8, "r²SCAN": 20.2, "PBEsol": 20.6, "LDA": 19.5}, "static_permittivity's_principal_values": {"r²SCAN+rVV10": [17.1, 20.0, 21.2], "r²SCAN": [17.1, 20.5, 21.9], "PBEsol": [17.5, 21.0, 22.4], "LDA": [17.0, 19.9, 20.9]}, "mean_optical_permittivity": {"r²SCAN+rVV10": 4.73, "r²SCAN": 4.7, "PBEsol": 5.13, "LDA": 5.15}, "gap_eV": {"r²SCAN+rVV10": 4.08, "r²SCAN": 4.16, "PBEsol": 3.65, "LDA": 3.57, "HSE06": 5.19}, "lattice_constants_A": {"r²SCAN+rVV10": [5.159, 5.347, 5.027], "r²SCAN": [5.183, 5.355, 5.041], "PBEsol": [5.151, 5.341, 5.016], "LDA": [5.096, 5.304, 4.976]}, "what_explains_them_in_r²SCAN+rVV10": {"angles_deg": [90.5, 94.9, 90.6], "volume_per_cation_site_A3": 34.54, "density_g_per_cm3": 8.109, "by_element": {"Gd": {"coordination": 6.7, "bond_A": 2.312, "bader_charge_e": 2.2, "mean_born_charge_e": 4.01, "shift_against_O_pm_per_MV_per_cm": 0.63}, "Hf": {"coordination": 6.5, "bond_A": 2.117, "bader_charge_e": 2.71, "mean_born_charge_e": 5.14, "shift_against_O_pm_per_MV_per_cm": 0.56}, "Zr": {"coordination": 6.5, "bond_A": 2.135, "bader_charge_e": 2.67, "mean_born_charge_e": 5.2, "shift_against_O_pm_per_MV_per_cm": 0.63}, "O": {"coordination": 3.3, "bond_A": 2.137, "bader_charge_e": -1.36, "mean_born_charge_e": -2.59}}, "mean_stress_in_the_plane_GPa": -1.9, "vacancies'_and_guest_anions'_sites": [{"what": "anion vacancy", "bonded_sites": ["Gd", "Hf", "Zr"], "nearest_dopant_A": 2.1, "nearest_vacancy_A": 5.5}, {"what": "anion vacancy", "bonded_sites": ["Hf", "Hf", "Zr"], "nearest_dopant_A": 3.5, "nearest_vacancy_A": 5.5}], "effective_polar_frequency_per_cm": 328, "ions'_part_of_the_permittivity_33": {"linear": 15.5, "between fields of ±1 MV/cm": 15.5}}}}, "changes": {"from": "Hf0.5Zr0.5O2 with Gd on 12.5% of the cation sites and compensating vacancies on 3.12% of the O sites, as a (111) film at 0% biaxial strain", "the polar phase's static permittivity normal to the film": {"r²SCAN+rVV10": 6.5, "r²SCAN": 9.2, "PBEsol": 10.1, "methods_agree_on_the_sign": "yes"}, "the polar phase's e33, in C/m²": {"r²SCAN+rVV10": 0.3, "r²SCAN": 0.0, "PBEsol": 0.46, "methods_agree_on_the_sign": "too close to tell"}, "the polar phase's d33 with its plane clamped, in pm/V": {"r²SCAN+rVV10": 5.35, "r²SCAN": 10.19, "PBEsol": 8.08, "methods_agree_on_the_sign": "yes"}, "the tetragonal phase's static permittivity normal to the film, with its fourfold axis at about 55° to the film's normal": {"r²SCAN": -0.6, "PBEsol": 0.3, "LDA": 0.8, "methods_agree_on_the_sign": "no", "note": "In at least one method the other case's tetragonal cell is far from its pure phase and is closer to cubic than to tetragonal."}}, "r²SCAN+rVV10_structure_of_the_polar_phase": {"cell_A": [[10.581, -0.113, -0.157], [-0.164, 10.264, -0.157], [-0.164, -0.113, 10.321]], "fractional_positions": {"Gd": "0.9885 0.9953 0.0013; 0.7601 0.4803 0.7313; 0.5035 0.4947 0.4974; 0.5085 0.2523 0.2439", "Hf": "0.9844 0.9909 0.5074; 0.0198 0.7569 0.2484; 0.9907 0.4944 0.4943; 0.0167 0.2579 0.7508; 0.7369 0.7576 0.5020; 0.7595 0.2522 0.4829; 0.4873 0.7584 0.7382; 0.5120 0.7524 0.2412; 0.4852 0.4904 0.0039; 0.4966 0.2561 0.7559; 0.2622 0.9985 0.2522; 0.2343 0.7561 0.0031; 0.2304 0.7626 0.5052; 0.2331 0.2646 0.0089", "Zr": "0.0141 0.7528 0.7515; 0.9815 0.4909 0.9984; 0.0173 0.2607 0.2507; 0.7641 0.9920 0.7491; 0.7676 0.9940 0.2592; 0.7408 0.7669 0.0161; 0.7665 0.4928 0.2494; 0.7349 0.2564 0.9978; 0.4855 0.9862 0.0001; 0.4799 0.9803 0.4889; 0.2594 0.9975 0.7584; 0.2697 0.4966 0.7546; 0.2654 0.4972 0.2532; 0.2432 0.2641 0.5055", "O": "0.8502 0.8518 0.8739; 0.8843 0.8532 0.6269; 0.8607 0.8618 0.3827; 0.8810 0.8542 0.1379; 0.9232 0.5987 0.8268; 0.8276 0.5893 0.5480; 0.9363 0.5947 0.3166; 0.8155 0.5948 0.0651; 0.8682 0.3462 0.8724; 0.8988 0.3555 0.6149; 0.8744 0.3606 0.3672; 0.8861 0.3645 0.1230; 0.9261 0.0964 0.8149; 0.8184 0.0888 0.5783; 0.9254 0.1064 0.3468; 0.8195 0.1079 0.0996; 0.6041 0.8552 0.8763; 0.6246 0.9007 0.6207; 0.6074 0.8738 0.3767; 0.6368 0.8968 0.1288; 0.6124 0.6472 0.6365; 0.6768 0.6502 0.3341; 0.5764 0.6559 0.0777; 0.6042 0.3912 0.8692; 0.6308 0.3148 0.6137; 0.6410 0.3866 0.3707; 0.6373 0.3960 0.1138; 0.6682 0.1439 0.8214; 0.6645 0.1264 0.3588; 0.5770 0.1495 0.0632; 0.3540 0.8592 0.8736; 0.3762 0.8755 0.6239; 0.3574 0.8566 0.3775; 0.3881 0.8621 0.1264; 0.4408 0.5992 0.8398; 0.3394 0.6294 0.6032; 0.4288 0.6010 0.3221; 0.3236 0.6025 0.0783; 0.3613 0.3578 0.8765; 0.3873 0.3738 0.6354; 0.3582 0.3641 0.3776; 0.3770 0.3708 0.1209; 0.4249 0.0925 0.8396; 0.3662 0.1255 0.5976; 0.4190 0.0872 0.3424; 0.3252 0.1027 0.0899; 0.1165 0.8852 0.8694; 0.1342 0.8974 0.6227; 0.1085 0.8959 0.3773; 0.1428 0.8851 0.1303; 0.1789 0.6519 0.8311; 0.0766 0.6564 0.5789; 0.1802 0.6586 0.3335; 0.0691 0.6593 0.0755; 0.1147 0.3920 0.8765; 0.1425 0.3980 0.6240; 0.1177 0.3948 0.3758; 0.1333 0.4026 0.1253; 0.1759 0.1550 0.8385; 0.0849 0.1521 0.5857; 0.1790 0.1556 0.3355; 0.0820 0.1682 0.0901"}}, "notes_on_the_results": {"doubts": ["In every method the polar cell lies 28 to 30% of the way from the pure phase to the tetragonal phase, so its piezoelectric constants can be far from an undistorted one's.", "The polar phase's ions don't respond linearly to fields of ±1 MV/cm in r²SCAN+rVV10, so its linear values may hold only for much smaller ones.", "The methods disagree widely on the polar phase's e33, in C/m²: from -0.58 to -0.17.", "In every method the tetragonal cell has distorted with the cell's own period, and only 24 to 33% of the Hf and Zr that could have eight bonds keep them. That can halve its permittivity.", "The tetragonal phase's ions don't respond linearly to fields of ±1 MV/cm in r²SCAN+rVV10, so its linear values may hold only for much smaller ones."]}, "run_times": ["one phase's search with PET-MAD, and its r²SCAN+rVV10 relaxations in our DFT code, 3 runs (94 atoms): 1,445 to 1,863 s each on 4 vCPUs (AMD EPYC).", "one phase's search with PET-MAD, and its r²SCAN+rVV10 relaxations in our DFT code, 3 runs (94 atoms): 2,095 to 2,806 s each on 8 vCPUs (AMD EPYC).", "one phase's r²SCAN+rVV10 relaxations in our DFT code as a clamped film, with starts and steps from PET-MAD, 3 runs (94 atoms): 211 to 640 s each on 8 vCPUs (AMD EPYC).", "r²SCAN+rVV10 relaxations and responses to fields and strains, for 3 phases, in our DFT code (94 atoms): 6,357 s on 16 vCPUs (Intel Xeon).", "the phases relaxed again in r²SCAN, in our DFT code, with steps from PET-MAD (94 atoms): 753 s on 8 vCPUs (Intel Xeon).", "r²SCAN relaxations and responses to fields and strains, for 3 phases, in our DFT code (94 atoms): 2,192 s on 16 vCPUs (AMD EPYC).", "the phases relaxed again in PBEsol, in our DFT code, with steps from PET-MAD (94 atoms): 744 s on 8 vCPUs (Intel Xeon).", "PBEsol relaxations and responses to fields and strains, for 3 phases, in our DFT code (94 atoms): 1,391 s on 16 vCPUs (AMD EPYC).", "the phases relaxed again in LDA, in our DFT code, with steps from PET-MAD (94 atoms): 1,478 s on 8 vCPUs (Intel Xeon).", "LDA relaxations and responses to fields and strains, for 2 phases, in our DFT code (94 atoms): 1,477 s on 16 vCPUs (Intel Xeon).", "HSE06 single points in our DFT code, with a search for lower electronic states (94 atoms): 30 s on one H100."]}